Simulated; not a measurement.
{"formula": "Ba2YCu4O8", "space_group": "Cmmm", "property": "relaxed structure and formation energy", "method": {"name": "r²SCAN", "program": "dft", "known_error": "On oxides and halides in our tests, it missed measured formation enthalpies by 0.07 eV per atom and volumes by 1% on average. Its competing phases and elements may have used any of our builds. Put on one zero, their energies agreed within 0.13 meV per atom in nine of ten, but about one magnetic run in fifty ended in another state."}, "notes": ["A learned potential took the relaxation's first steps, and DFT finished it. No distortion of lower symmetry was looked for, except any that an order of spins or orbitals brings, so the crystal may be unstable against one.", "The hull is built from a list of measured and predicted phases of these elements, in the same method. Most of those were relaxed by a learned potential and then loosely by DFT, which in a few left the potential's cell as it was.", "In our tests the cohesive energies of 22 transition metals missed by 0.4 eV per atom on average, and a compound carries its elements' errors in proportion.", "The states at the Fermi level are averaged over about 0.1 eV.", "A label such as Cu1 counts that element's sites, in the structure's order.", "The formation energy is relative to bcc Ba, hcp Y (ferromagnetic in r²SCAN, unlike the real metal; the moments lower that metal by about 40 meV per Y atom), fcc Cu and O₂ molecules.", "r²SCAN binds monovalent Cu in oxides too weakly against divalent Cu and the metal, by about 0.1 eV for each Cu atom in our test against measurement. So it makes Cu₂O unstable against CuO and Cu, though the real one is stable.", "Without a U, r²SCAN can turn an insulating oxide or halide with moments into a metal.", "r²SCAN can give a metal moments that are too large, or that the real one lacks, and can choose the wrong order."], "caution": "Some of these results are doubtful; see the notes after them.", "structure": {"cell": {"a": 3.854, "b": 27.102, "c": 3.857}, "sites": [["Ba", "4i", 0, 0.1352, 0], ["Y", "2a", 0, 0, 0], ["Cu", "4j", 0, 0.2872, 0.5], ["Cu", "4j", 0, 0.4389, 0.5], ["O", "4i", 0, 0.4472, 0], ["O", "4j", 0, 0.0525, 0.5], ["O", "4j", 0, 0.2182, 0.5], ["O", "4j", 0, 0.3543, 0.5]], "relaxed_in": "r²SCAN", "before_relaxation": {"source": "a measured one from the Crystallography Open Database", "space_group": "Cmmm", "cell": {"a": 3.871, "b": 27.231, "c": 3.84}, "sites": [["Ba", "4i", 0, 0.135, 0], ["Y", "2a", 0, 0, 0], ["Cu", "4j", 0, 0.287, 0.5], ["Cu", "4j", 0, 0.4386, 0.5], ["O", "4i", 0, 0.4475, 0], ["O", "4j", 0, 0.0521, 0.5], ["O", "4j", 0, 0.2182, 0.5], ["O", "4j", 0, 0.3544, 0.5]]}}, "values": {"formation_energy_eV_per_atom": -1.898, "energy_above_hull_meV_per_atom": 0, "cohesive_energy_eV_per_atom": 5.0, "band_gap_eV": 0.0, "states_at_fermi_level_per_eV_per_atom": 0.15, "unenhanced_sommerfeld_coefficient_mJ_per_K2_per_mol_of_atoms": 0.35, "density_g_per_cm3": 6.15, "volume_Å3_per_atom": 13.43, "magnetic_order": "antiferromagnetic", "kind_of_order_is_decided_in_this_method": true, "net_moment_μB_per_formula_unit": 0.0, "dimensions_of_bonding": 3, "is_polar": false, "nearest_neighbours_Å": {"Cu–O": 1.82, "Y–O": 2.4, "Ba–O": 2.74}, "neighbours": {"Ba": "10 O (4 at 2.74, 2 at 2.95 and 4 at 2.96 Å)", "Y": "8 O at 2.40 Å [YO₈ cube]", "Cu1": "4 O (1 at 1.82, 1 at 1.87 and 2 at 1.93 Å) [CuO₄ square, angles 86 to 94°]", "Cu2": "5 O (4 at 1.94 and 1 at 2.29 Å) [CuO₅ square pyramid]", "O1 and O2": "2 Cu at 1.94 Å (166 to 167° apart), 2 Y at 2.40 Å and 2 Ba at 2.95 to 2.96 Å", "O3": "3 Cu (1 at 1.87 and 2 at 1.93 Å) and 2 Ba at 2.96 Å", "O4": "2 Cu at 1.82 and 2.29 Å (180° apart) and 4 Ba at 2.74 Å"}, "shortest_distances_of_other_pairs_Å": {"Cu–Cu": 2.79, "Y–Cu": 3.19, "Ba–Cu": 3.39, "Ba–Y": 3.66, "Ba–Ba": 3.85, "Y–Y": 3.85}, "lowest_mixture_of_other_formulas": [{"formula": "Ba2Cu3O6", "space_group": "P2/m", "share_of_atoms": 0.44, "formation_energy_eV_per_atom": -1.609, "structure_is_from": "Alexandria"}, {"formula": "BaY2CuO5", "space_group": "Pnma", "share_of_atoms": 0.24, "formation_energy_eV_per_atom": -2.987, "structure_is_from": "the Materials Project"}, {"formula": "CuO", "space_group": "C2/c", "share_of_atoms": 0.16, "formation_energy_eV_per_atom": -0.771, "structure_is_from": "the Materials Project"}, {"formula": "Ba2YCu3O6", "space_group": "P4/mmm", "share_of_atoms": 0.16, "formation_energy_eV_per_atom": -2.131, "structure_is_from": "the Materials Project"}], "energy_above_that_mixture_meV_per_atom": -9}, "measured": ["Measured at 295 K: a = 3.871 Å, b = 27.231 Å and c = 3.840 Å (Lightfoot et al., Acta Crystallographica C, 1991; COD 1000031). The relaxed volume is 0.5% smaller. In the measured cell, the relaxed fractional coordinates put every atom within 0.02 Å of its measured place.", "The measured bulk modulus is 108.4 GPa, fitted with a pressure derivative of 7.14, at room temperature, by synchrotron x-ray diffraction, on a powder (Nakayama et al., arXiv:1408.2613, 2014).", "The measured Debye temperature is 350 K, from the low-temperature heat capacity, on the most homogeneous of four samples (Junod et al., Physica C, 1990).", "The measured pressure of the first change of structure is about 10 GPa, to a collapsed orthorhombic structure, at room temperature, by x-ray diffraction (quoted by Souliou et al., arXiv:1409.5547, 2014).", "The measured resistivity is 90 ± 14 μΩ cm, along a, along the CuO chains, at room temperature, by a four-probe measurement, on single crystals (Hussey et al., arXiv:cond-mat/0004094, 2000). In this crystal's measurements, a, b and c should be those of about 3.87, 27.23 and 3.84 Å. They haven't been renamed to suit the calculated cell, which may name its axes otherwise, as may the papers.", "The measured resistivity is 350 ± 88 μΩ cm, along c, in the CuO₂ planes, across the CuO chains, at room temperature, by a four-probe measurement, on a single crystal (Hussey et al., arXiv:cond-mat/0004094, 2000). In this crystal's measurements, a, b and c should be those of about 3.87, 27.23 and 3.84 Å. They haven't been renamed to suit the calculated cell, which may name its axes otherwise, as may the papers.", "The measured superconducting critical temperature is 81.2 K, from the diamagnetic onset, on a polycrystal (Tallon and Loram, Scientific Reports, 2020).", "Measured: Sommerfeld coefficient 0.733 mJ/(K²·mol of atoms) (normal state, above Tc).", "Measured: Sommerfeld coefficient 0.733 mJ/(K²·mol of atoms) (normal state, observed above Tc).", "Measured: density 6.1 g/cm³.", "Measured: volume 13.42 Å³/atom (11 K, diffraction).", "Measured: volume 13.47 Å³/atom (diffraction)."], "notes_on_the_results": {"notes": ["Through its 10 O, Ba shares faces with 4 Ba, 1 Y and 4 Cu, edges with 4 Cu, and corners with 4 Ba, 4 Y and 2 Cu. Through its 8 O, Y shares faces with 2 Ba, edges with 4 Y and 8 Cu, and corners with 8 Ba. Through its 4 O, Cu1 shares edges with 4 Ba and 2 Cu, and corners with 2 Ba and 3 Cu (Cu–O–Cu 171 to 180°). Through its 5 O, Cu2 shares faces with 4 Ba, edges with 4 Y, and corners with 5 Cu (Cu–O–Cu 166 to 180°).", "Learned potentials relaxed some other structures of this formula and put them higher, and DFT didn't calculate them, so one may still be lower.", "The relaxed crystal is itself among the listed phases, one from the Materials Project, and the Materials Project or the COD lists a sample in its space group."]}, "run_times": {"relaxation_and_ground_state": ["r²SCAN single point, 8 runs (15 atoms): from 15 s (140 k-points, light settings) to 38 s (140 k-points, spin-polarised, light settings) on 4 vCPUs, summing to 3.5 min.", "r²SCAN single point, 14 runs (spin-polarised): from 9 s (15 atoms, 196 k-points, light settings) to 63 s (30 atoms, 242 k-points) on 16 vCPUs (AMD EPYC), summing to 5.9 min.", "r²SCAN relaxation, 3 runs (spin-polarised): from 14 s (15 atoms, 196 k-points, 5 steps) to 85 s (30 atoms, 242 k-points, 4 steps) on 16 vCPUs (AMD EPYC), summing to 2.0 min.", "r²SCAN single point with band energies (30 atoms, 242 k-points, bands at 164 k-points, spin-polarised): 1.7 min on 16 vCPUs (AMD EPYC).", "Together these used 2.8 vCPU-hours."]}}